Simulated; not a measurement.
{"formula": "Sr6YFe(BO3)6", "space_group": "R-3", "property": "vacancy", "of": {"defect": "O vacancy", "site": ["O", "18f", 0.0461, 0.1596, 0.386], "charge": 0}, "method": {"name": "r²SCAN+U (U = 2.5 eV on Fe) supercell, relaxed in a fixed cell", "program": "dft", "known_error": ""}, "notes": ["It is in a ferromagnetic supercell of 128 atoms that repeats every 12.2 Å.", "With a U, the energy of elemental O has a shift that is fitted to measured formation enthalpies.", "In the compound the chemical potential of O is at most its element's, and wherever it is lower, the vacancy costs less by as much.", "Only the neutral defect was calculated, though in a crystal with a gap a charged one may cost less.", "An element's sites are numbered in the order in which the structure lists them.", "The remaining notes are on the crystal's structure and ground state.", "In our tests on oxides, the gap in r²SCAN with a U missed measured ones by 0.5 eV on average, and was about as often too wide as too narrow.", "r²SCAN+U can choose the wrong magnetic order, or give one to a crystal that really has none."], "caution": "The crystal's structure or ground state is in some doubt; see the notes after the results.", "structure": {"cell": {"a": 12.202, "c": 9.182}, "sites": [["Sr", "18f", 0.043, 0.4714, 0.3062], ["Y", "3a", 0, 0, 0], ["Fe", "3b", 0, 0, 0.5], ["B", "18f", 0.0574, 0.1939, 0.2403], ["O", "18f", 0.0055, 0.263, 0.1904], ["O", "18f", 0.0341, 0.872, 0.1496], ["O", "18f", 0.0461, 0.1596, 0.386]], "relaxed_in": "r²SCAN+U (U = 2.5 eV on Fe)", "starting_structure": "a calculated one from the Materials Cloud three-dimensional crystals database, as copied in the data set Massive Atomic Diversity"}, "values": {"formation_energy_with_its_atom_put_in_its_element_eV": 4.59, "element_as": "O₂'s fitted energy", "change_of_net_moment_muB": -2.0}, "ground_state": {"method": "r²SCAN+U", "program": "dft", "energy_above_hull_meV_per_atom": 0, "magnetic_order": "ferromagnetic", "kind_of_order_is_decided_in_this_method": false}, "notes_on_the_results": {"notes": ["Of the sites that DFT relaxed, the cheapest is O3.", "Relaxing moves the nearest atom, B, by 0.48 Å outwards. The distances that shorten by 0.4 Å or more, to under 3.6 Å, are 1 B–O from 2.86 to 1.48 Å, 1 O–Y from 3.63 to 2.73 Å, 1 B–Sr from 3.65 to 3.23 Å, 1 B–B from 3.65 to 2.79 Å, 2 O–O from 3.15 to 2.38 Å, 1 B–O from 3.72 to 3.04 Å and 2 more, which may include new bonds. Further out, 2 O move by 0.7 to 0.8 Å.", "The crystal's gap in r²SCAN+U is 2.71 eV, and the vacancy leaves 3.0 electrons in it, about 0.5 eV above the valence band, and 1.0 electrons in it, about 1.2 eV above the valence band, and 1.0 electrons in it, about 1.7 eV above the valence band.", "Taken as a simple anion's, the vacancy frees two electrons. They go mainly to 1 Fe at 2.0 Å and 1 Fe at 5.7 Å from the empty site. The moment within those atoms' spheres is 3.4 to 3.5 μB, against 4.0 in the crystal. Other placements may be lower.", "A learned potential (PET-OMat) gave DFT its first guesses. It also pushed the atoms around this vacancy to look for other minima, and the lowest that it reached in that way led DFT to the form that counts. Such a search can miss a still lower one. Also relaxed: O3 from its first guess, 0.56 eV higher (its largest move is B's 0.43 Å and its highest filled level lies about 1.6 eV above the valence band); O1, 0.60 eV higher (its largest move is O's 1.39 Å, its shortest new contact is O–Sr at 2.77 Å and its highest filled level lies about 1.6 eV above the valence band); O2, 0.98 eV higher (its largest move is B's 0.44 Å and its highest filled level lies about 1.6 eV above the valence band).", "The remaining notes are on the crystal's structure and ground state.", "The magnetic order is undecided, since the lowest states are too close to rank with confidence. The spins lie 7.7 Å or more apart and hardly couple, so they would be paramagnetic at all but the lowest temperatures."]}, "run_times": {"this_property": ["The learned potential PET-OMat, relaxations of a supercell with a vacancy (127 atoms, 3 defect positions): 3.6 min on 16 vCPUs (Intel Xeon).", "r²SCAN+U relaxation in a fixed cell, 6 runs (4 k-points, spin-polarised): from 3.3 min (128 atoms, 9 steps) to 11 min (127 atoms, 15 steps) on 16 vCPUs (Intel Xeon), summing to 42 min.", "r²SCAN+U single point (32 atoms, 16 k-points, spin-polarised): 23 s on 4 vCPUs (Intel Xeon).", "r²SCAN+U single point, 2 runs (spin-polarised): 14 s (32 atoms, 4×4×4 k-mesh) and 4.8 min (127 atoms, 16 k-points) on 16 vCPUs (Intel Xeon).", "Together these used 13 vCPU-hours.", "Its runs, timed or not, include those on the perfect crystal, but not any shared ones behind its element's energy."]}}